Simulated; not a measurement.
{"subject": "Segregation of B to the coincidence interface of Ru(0001) with N-terminated wurtzite AlN(000-1)", "series": ["Guests at the coincidence interface of Ru(0001) with N-terminated wurtzite AlN(000-1), in which the guest changes", "B at the interfaces of Ru (hcp), in which the other material or the faces that meet changes"], "method": "Plane-wave PAW r²SCAN, at a cutoff of 510 eV, with no spin–orbit coupling, zero-point energy or entropy. The periodic cell has 156 sites and one guest for every 0.76 nm² of the interface, 9.4 Å from its images. Its size is fixed, and its second interface, whose atoms are held, is 15.0 Å away across the Ru. The learned potential PET-MAD proposed forms at the interface from 50 starts. r²SCAN relaxed 7 of those forms, mostly the likeliest to be lowest. The perfect crystal, in a cell of 96 sites, was searched likewise. The starts had the guest both on sites and in holes, and an atom that it replaces goes to the perfect crystal. A guest beside a vacancy wasn't tried, and a large one may lie lower there. Nor was it tried on the sites of the AlN or inside that, where it may lie lower. Relaxations ran to 0.015 eV/Å, looser than the program's default, on 6 k-points with a Gaussian smearing of 0.25 eV. Each energy is a single point on 31 k-points, at a smearing of 0.15 eV, with a search for lower electronic states, extrapolated to no smearing. In those the program solves a few k-points and interpolates to the rest, which isn't its default, and the search's trials take a coarser mesh. The other cells' meshes are about as dense. The other methods are such single points on r²SCAN's lowest structures, scaled to their own volume of Ru: PBEsol (480 eV, lengths × 0.9954) and RPBE (480 eV, lengths × 1.0116). Neighbours are an element's atoms up to 1.25 times as far as its nearest. A segregation energy is a form's energy less that of the guest's lowest form in the perfect crystal, so a negative one means that the interface binds it. Whether the guest would dissolve or precipitate isn't tested.", "known_errors": "In our tests on 6 cases at interfaces, twice the area moved the lowest segregation energy by 0.04 eV on average (8% of the mean size, and at most 0.11 eV), and the change in the work of separation by 0.07 eV on average (8% of the mean size, and at most 0.18 eV). Harder searches on other potentials found a form over 0.05 eV lower, in the bulk or at the interface, in none of 20 random cases, and on the faces in 4 of 20. None of those tests had a compound wire or SiO2. ", "lab_check": "Too few measurements could be compared to pass or fail our segregation energies at interfaces. Against the only one, a loosely measured enthalpy at Al's interface with Al₂O₃, r²SCAN bound the guest too weakly, by 57% of the measured size.", "clean_interface": {"method": "r²SCAN", "surface_cells_of_wire_and_partner": [4, 3], "angle_between_their_shortest_lattice_vectors_deg": 30.0, "wire_strain_percent": 0, "partner_principal_strains_percent": [0.5, 0.5], "wire_thickness_A": 15.0, "partner_thickness_A": 10.3, "wire_atoms_in_a_full_layer": 12, "wire_atoms_added_at_the_interface": 0, "wires_outer_layers": [{"atoms": 12, "spacing_from_the_partners_first_layer_A": 2.09}], "pairs_across_the_interface": {"Ru-Al": {"shortest_A": 2.83, "within_3.2_A": {"pairs_per_nm2": 11.8, "mean_A": 2.83}}, "Ru-N": {"shortest_A": 2.2, "within_2.6_A": {"pairs_per_nm2": 11.8, "mean_A": 2.2}}}, "work_of_separation_J_m2": 3.52, "work_of_parting_one_layer_within_the_wire_J_m2": 5.36, "found_by": "learned potentials' searches over translations and the number of the wire's atoms, with the lowest forms relaxed in r²SCAN. The orientation and termination were chosen, and the interface was kept sharp."}, "in_the_perfect_crystal": [{"form": "interstitial", "r²SCAN": {"nearest_site_of_the_clean_cell_A": 1.89, "guest_to_neighbours_A": {"Ru": [2.02, 2.02, 2.02, 2.02, 2.02, 2.02]}, "guest_Voronoi_volume_A3": 8.2, "largest_move_of_the_host_A": 0.13, "guest_Bader_charge_e": -0.12}}, {"form": "in place of Ru", "r²SCAN": {"site_without_the_guest": {"neighbours": "12 Ru at a mean 2.67 Å", "Voronoi_volume_A3": 13.5}, "guest_off_that_site_A": 0.63, "guest_to_neighbours_A": {"Ru": [2.19, 2.2, 2.45, 2.46, 2.48, 2.48]}, "guest_Voronoi_volume_A3": 12.8, "largest_move_of_the_host_A": 0.06, "guest_Bader_charge_e": -0.16, "above_the_lowest_eV": 1.07}}], "at_the_interface": [{"form": "interstitial, on the plane", "such_places_per_nm2": 11.84, "r²SCAN": {"nearest_site_of_the_clean_cell_A": 1.23, "guest_to_neighbours_A": {"N": [1.43]}, "guest_Voronoi_volume_A3": 9.2, "largest_move_of_the_host_A": 0.42, "guest_Bader_charge_e": 0.82, "segregation_energy_eV": -0.84}}, {"form": "in place of Ru, 1.1 Å from the plane (the roomiest site)", "such_places_per_nm2": 3.95, "r²SCAN": {"site_without_the_guest": {"neighbours": "9 Ru at a mean 2.65 Å, 3 N at a mean 2.80 Å and 3 Al at a mean 3.23 Å", "Voronoi_volume_A3": 13.7}, "guest_off_that_site_A": 0.43, "guest_to_neighbours_A": {"Ru": [2.26, 2.27, 2.27, 2.35, 2.35, 2.35]}, "guest_Voronoi_volume_A3": 12.4, "largest_move_of_the_host_A": 0.26, "guest_Bader_charge_e": -0.13, "segregation_energy_eV": -0.8}}, {"form": "in place of Ru, 1.6 Å from the plane", "such_places_per_nm2": 11.84, "r²SCAN": {"site_without_the_guest": {"neighbours": "1 N at a mean 2.20 Å, 9 Ru at a mean 2.67 Å and 3 Al at a mean 3.26 Å", "Voronoi_volume_A3": 13.3}, "guest_off_that_site_A": 0.62, "guest_to_neighbours_A": {"Ru": [2.11, 2.15, 2.28, 2.29, 2.4]}, "guest_Voronoi_volume_A3": 12.2, "largest_move_of_the_host_A": 0.76, "guest_Bader_charge_e": -0.1, "segregation_energy_eV": -0.37}}, {"form": "interstitial, 0.1 Å from the plane, towards the AlN", "such_places_per_nm2": 11.84, "r²SCAN": {"nearest_site_of_the_clean_cell_A": 0.99, "guest_to_neighbours_A": {"N": [1.39]}, "guest_Voronoi_volume_A3": 9.4, "largest_move_of_the_host_A": 0.51, "guest_Bader_charge_e": 0.83, "segregation_energy_eV": -0.36}}, {"form": "interstitial, 1.8 Å from the plane", "such_places_per_nm2": 11.84, "r²SCAN": {"nearest_site_of_the_clean_cell_A": 1.58, "guest_to_neighbours_A": {"Ru": [1.96, 2.02, 2.03, 2.03, 2.11, 2.15]}, "guest_Voronoi_volume_A3": 8.6, "largest_move_of_the_host_A": 0.49, "guest_Bader_charge_e": -0.03, "segregation_energy_eV": -0.16}}, {"form": "interstitial, 2.0 Å from the plane", "such_places_per_nm2": 3.95, "r²SCAN": {"nearest_site_of_the_clean_cell_A": 0.9, "guest_to_neighbours_A": {"Ru": [1.89, 2.04, 2.04, 2.05]}, "guest_Voronoi_volume_A3": 10.2, "largest_move_of_the_host_A": 1.0, "guest_Bader_charge_e": 0.36, "segregation_energy_eV": 0.17}}, {"form": "in place of Ru, 2.6 Å from the plane (the tightest site)", "such_places_per_nm2": 11.84, "r²SCAN": {"site_without_the_guest": {"neighbours": "12 Ru at a mean 2.65 Å", "Voronoi_volume_A3": 13.2}, "guest_off_that_site_A": 0.8, "guest_to_neighbours_A": {"Ru": [2.09, 2.13, 2.2, 2.31, 2.41]}, "guest_Voronoi_volume_A3": 12.2, "largest_move_of_the_host_A": 0.23, "guest_Bader_charge_e": -0.04, "segregation_energy_eV": 0.9}}], "lowest_form": {"segregation_energy_eV": {"r²SCAN": -0.84, "PBEsol": -0.72, "RPBE": -0.68}, "agreement": "The methods agree on the sign. In r²SCAN, PBEsol and RPBE the interface binds the guest. They span 0.16 eV, or 19% of the largest."}, "cohesion": {"method": "The cell is parted between its two materials by 13 Å of vacuum, with a dipole correction, and relaxed. The change in the work of separation is the guest's energy on the faces less that in its lowest form at the interface (Rice and Wang's measure), so a positive one strengthens it and a negative one embrittles it. This is ideal brittle parting, with no plasticity, and it matters only as far as the guest gathers there. r²SCAN relaxed 2 of the potential's forms on the faces. The two materials stay joined at the cell's second interface.", "lab_check": "This sort missed its lab check, of the sign of a guest's effect on adhesion. With the guest in the lowest form that counted on either face, r²SCAN (in some cases r²SCAN+rVV10) had the right sign in 12 of 13 cases where it lowers a measured adhesion, and in 6 of 11 where it raises one (3 of 11 before we found values on oxides' faces unsound, and stopped counting them). With the guest kept on the wire's face those were 9 of 13 and 9 of 11. Most of the measurements are loose, and a bare face can be far more reactive than a real one.", "doubts": ["Some of these results are doubtful; see the notes after them."], "with_the_guest_on_the_face_of_the_wire": {"form": "added, 1.2 Å beyond the outermost plane of the face of Ru", "r²SCAN": {"guest_to_neighbours_A": {"Ru": [2.01, 2.01, 2.01]}, "largest_move_of_the_host_A": 0.12, "guest_Bader_charge_e": 0.02, "change_in_work_function_eV": 0.18, "segregation_energy_eV": -1.19}, "change_in_work_of_separation_eV_per_guest": {"r²SCAN": -0.35, "PBEsol": -0.42, "RPBE": -0.27}, "at_this_coverage": {"r²SCAN": {"J_m2": -0.07, "percent_of_the_clean_work": -2.1}}, "agreement": "The methods agree on the sign. In r²SCAN, PBEsol and RPBE it lowers the work of this parting, which isn't the easiest. They span 0.15 eV, or 36% of the largest."}, "with_the_guest_on_the_face_of_the_other_material": {"form": "added, 0.3 Å beyond the outermost plane of the face of AlN", "r²SCAN": {"guest_to_neighbours_A": {"N": [1.52, 1.52, 1.54]}, "largest_move_of_the_host_A": 0.37, "guest_Bader_charge_e": 2.15, "change_in_work_function_eV": 0.43}, "at_this_coverage": {"r²SCAN": {"J_m2": -0.72, "percent_of_the_clean_work": -20.4}}}, "notes_on_the_results": {"doubts": ["In r²SCAN, PBEsol and RPBE, on the faces, the cell without the guest is magnetic, and the guest can change its moments."]}}, "structure": {"about": "The lowest form at the interface, relaxed in r²SCAN, in Å, from the guest outwards. The interface is normal to z.", "cell": [[8.113, 4.684, 0.0], [-8.113, 4.684, 0.0], [0.0, 0.0, 25.293]], "atoms": "B 0.00 0.00 0.00; N -0.23 -0.38 1.36; Ru -1.40 -0.76 -1.19; Ru 1.54 -0.77 -1.08; Ru 0.03 1.84 -0.97; Al 0.73 1.25 1.75; Al 0.67 -2.03 1.67; Al -2.10 -0.42 1.67; N -0.25 2.68 1.08; N 2.49 1.17 1.11; Ru 0.09 0.13 -3.12; Ru 0.01 -3.11 -1.04; N 2.42 -1.99 0.98; Ru -2.71 1.58 -1.05; Ru 2.74 1.59 -1.02; N -2.96 1.13 1.07; N -2.92 -1.99 0.99; N -0.25 -3.52 1.08; Al 3.35 -0.43 1.59; Al -2.06 2.68 1.61; N 0.66 1.13 3.61; Ru -1.26 -2.27 -3.15; Ru 1.40 -2.25 -3.13; Ru -2.64 0.14 -3.16; Ru -2.70 -2.93 -1.09; Al -0.27 -0.46 4.10; N 0.64 -2.03 3.55; N -2.09 -0.47 3.55; Ru -1.29 2.44 -3.09; Ru 2.74 -2.94 -1.09; Ru 1.43 2.45 -3.08; Ru 2.80 0.12 -3.12; Ru -4.02 -0.69 -1.12; Ru 4.25 -0.67 -1.07; Al 0.63 4.27 1.60; Al 3.38 2.71 1.59; N 3.33 -0.47 3.50; N -2.07 2.66 3.52; Al 2.46 1.10 4.11; Al -0.28 2.67 4.12; Al -4.77 1.12 1.57; Al -2.99 1.10 4.10; Al 2.44 -2.04 4.11; N 5.14 -0.46 1.02; Ru -1.26 -0.65 -5.25; Al -0.28 -3.60 4.10; Al -2.98 -2.04 4.11; Ru 1.44 -0.65 -5.24; Ru 0.08 1.71 -5.23; N 0.62 4.22 3.51; N 3.35 2.67 3.51; Ru 0.09 -4.58 -3.12; Ru -4.01 -2.24 -3.14; Ru 4.13 -2.22 -3.12; N -5.69 -0.45 1.03; N -0.29 -0.50 5.99; N -4.79 1.10 3.49; Ru 0.09 -3.00 -5.26; Ru -2.62 1.71 -5.26; Ru 2.78 1.70 -5.26; Ru -5.34 0.13 -3.13; Ru 5.49 0.13 -3.13; Al 6.06 1.11 1.58; N 2.42 1.05 6.00; N -0.30 2.63 6.01; Al 5.13 -0.48 4.09; Ru -2.63 -2.99 -5.26; Ru -3.98 -0.65 -5.25; Ru 2.79 -2.98 -5.25; Al 0.61 1.06 6.57; Ru -6.57 -0.65 -1.06; Ru 4.14 -0.65 -5.24; N -3.00 1.06 5.99; N 2.41 -2.07 6.00; Al 0.60 -2.07 6.57; Al -2.10 -0.51 6.57; Ru 6.81 -0.67 -1.09; N -0.30 -3.63 5.99; Al -5.69 -0.47 4.08; N -3.00 -2.07 6.00; N 6.03 1.09 3.50; Al -2.11 2.61 6.58; Al 3.32 -0.51 6.58; Ru 0.10 0.16 -7.38; Ru -1.26 -2.18 -7.38; Al 3.31 2.61 6.58; Al 0.61 4.18 6.58; Ru -2.61 0.16 -7.38; Ru 1.45 -2.18 -7.38; N 5.11 -0.51 5.99; Ru -1.25 2.50 -7.38; Ru 2.80 0.16 -7.38; Ru 1.45 2.50 -7.38; Al -4.81 1.05 6.58; N -5.70 -0.51 5.98; Ru -6.68 -0.66 -5.24; N 0.58 1.01 8.47; Ru 6.85 -0.65 -5.24; Ru -3.96 -2.18 -7.39; Ru 0.10 -4.53 -7.39; N -2.12 -0.55 8.47; N 0.58 -2.12 8.47; Ru 4.15 -2.18 -7.39; Al 6.01 1.05 6.58; Ru -5.32 0.16 -7.38; N -2.12 2.56 8.47; N 3.29 -0.55 8.47; Al -0.30 -0.55 9.09; Ru 5.50 0.16 -7.38; N 3.28 2.56 8.47; N 0.59 4.13 8.47; Al 2.38 0.99 9.09; Al -0.33 2.59 9.09; Ru -1.25 -0.59 -9.52; Al 2.38 -2.10 9.09; Al -3.03 0.99 9.09; Ru 1.46 -0.59 -9.51; Ru 0.11 1.73 -9.52; N -4.83 1.01 8.47; Al -3.03 -2.10 9.09; Al -0.33 -3.69 9.09; Ru 0.12 -2.93 -9.52; Ru -2.59 1.75 -9.52; Ru 2.82 1.75 -9.52; Ru -2.59 -2.94 -9.52; Ru -3.95 -0.60 -9.52; Ru 2.82 -2.94 -9.52; Ru 4.16 -0.59 -9.52; N 5.99 1.01 8.47; Al 5.11 -0.55 9.09; Al -5.71 -0.55 9.09; Ru -6.66 -0.60 -9.52; Ru 0.11 0.19 -11.64; Ru -1.23 -0.56 11.59; Ru 1.48 -0.55 11.56; Ru 0.14 1.79 11.59; Ru 6.87 -0.60 -9.52; Ru -1.23 -2.14 -11.63; Ru 1.50 -2.13 -11.63; Ru -2.60 0.22 -11.63; Ru 0.13 -2.88 11.59; Ru 2.81 0.22 -11.63; Ru -1.21 2.55 -11.63; Ru 1.47 2.55 -11.63; Ru -2.58 1.80 11.59; Ru 2.83 1.80 11.59; Ru -2.56 -2.90 11.59; Ru -3.92 -0.55 11.56; Ru 2.85 -2.90 11.59; Ru 4.18 -0.56 11.59; Ru -3.91 -2.13 -11.63; Ru 0.11 -4.46 -11.63; Ru 4.18 -2.14 -11.63; Ru -5.30 0.18 -11.63; Ru 5.52 0.18 -11.63; Ru -6.64 -0.56 11.59; Ru 6.89 -0.55 11.56"}, "run_times": ["relaxations with the learned potential PET-MAD, which propose the guest's sites, 4 runs (96 to 156 atoms): 93 to 413 s each on 16 vCPUs (AMD EPYC).", "r²SCAN relaxation, 16 runs (96 to 157 atoms): 80 to 1,541 s each on 8 vCPUs (AMD EPYC, AMD EPYC 9755, Intel Xeon).", "r²SCAN single point, with a search for lower electronic states, in the DFT code, 3 runs (96 to 97 atoms): 664 to 714 s each on 8 vCPUs (AMD EPYC).", "PBEsol stresses of the perfect crystal, for its lattice, in the DFT code (2 atoms): 13 s on 16 vCPUs (AMD EPYC).", "PBEsol single point, with a search for lower electronic states, in the DFT code, 2 runs (96 to 97 atoms): 567 to 578 s each on 8 vCPUs (AMD EPYC, Intel Xeon).", "RPBE stresses of the perfect crystal, for its lattice, in the DFT code (2 atoms): 13 s on 16 vCPUs (AMD EPYC).", "RPBE single point, with a search for lower electronic states, in the DFT code, 2 runs (96 to 97 atoms): 588 to 767 s each on 8 vCPUs (AMD EPYC, Intel Xeon).", "r²SCAN single point, with a search for lower electronic states, in the DFT code, 8 runs (156 to 157 atoms): 778 to 2,092 s each on 16 vCPUs (AMD EPYC, Intel Xeon).", "PBEsol single point, with a search for lower electronic states, in the DFT code, 2 runs (156 to 157 atoms): 385 to 506 s each on 16 vCPUs (AMD EPYC).", "RPBE single point, with a search for lower electronic states, in the DFT code, 2 runs (156 to 157 atoms): 441 to 794 s each on 16 vCPUs (AMD EPYC, Intel Xeon).", "r²SCAN relaxation, 3 runs (156 to 157 atoms): 1,212 to 2,724 s each on 16 vCPUs (AMD EPYC, Intel Xeon).", "r²SCAN relaxation (156 atoms): 45 s on one H100.", "r²SCAN single point, with a search for lower electronic states, in the DFT code (156 atoms): 125 s on one H200.", "r²SCAN single point, with a search for lower electronic states, in the DFT code, 2 runs (157 atoms): 116 to 124 s each on one H100.", "PBEsol single point, with a search for lower electronic states, in the DFT code, 2 runs (157 atoms): 60 to 95 s each on one H100.", "PBEsol single point, with a search for lower electronic states, in the DFT code (156 atoms): 87 s on one H200.", "RPBE single point, with a search for lower electronic states, in the DFT code, 2 runs (157 atoms): 63 to 98 s each on one H100.", "RPBE single point, with a search for lower electronic states, in the DFT code (156 atoms): 95 s on one H200."]}